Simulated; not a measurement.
{"subject": "Diffusion of one H adatom on bare anatase TiO₂(101)", "series": ["Adatoms on bare anatase TiO₂(101), in which the adatom changes", "H adatoms on bare faces of compounds and semiconductors, in which the substrate changes"], "substrate": "The cell has Ti₄₈O₉₆ and one adatom, in 11.33 × 10.25 Å at 90°, and is 28.3 Å high. The slab was cut from the bulk crystal, with 4 corrugated layers, of which the lowest is held. Its back is bare. Its lattice constants are r²SCAN+rVV10's. The clean slab was relaxed in each semilocal method, also from one random shake, which found nothing lower by over 0.02 eV.", "method": {"r²SCAN+rVV10": "Plane-wave PAW in the DFT code, with a cutoff of 570 eV (the middle of a smooth one), 2 × 2 k-points shifted off Γ, Gaussian smearing of 0.01 eV extrapolated to zero, and a dipole correction. Spin is collinear, with a free moment. Each site and saddle is converged to 0.03 eV/Å on DFT's own forces, and each saddle's DFT curvature along its path is negative or nearly zero, unless a doubt says otherwise. Forces had an SCF tolerance of 1e-6 eV an atom, which is looser than the default. Each energy had the default, and the program's search for lower electronic states.", "rev-vdW-DF2": "Converged in the same way in the same cell, with a cutoff of 510 eV. Its points began at r²SCAN+rVV10's, and it had no search of its own for other sites or paths.", "PBEsol": "Converged in the same way in the same cell, with a cutoff of 510 eV. Its points began at r²SCAN+rVV10's, and it had no search of its own for other sites or paths.", "HSE06+D3(BJ)": "Single points on r²SCAN+rVV10's structures, at 510 eV, with the search for lower electronic states. D3 has its published weights, under which its coefficients can jump along a path, so the barriers are HSE06's without it. Only each route's highest saddle was repeated.", "search": "The learned potential PET-MAD-S v1.6.0, corrected to this case's 54 r²SCAN+rVV10 points, proposed the structures. From 14 unlike places it found 11 sites and traced 23 paths between sites. Exchange with the surface's atoms isn't covered. Every energy here is DFT's, but which sites a saddle joins, and the stability of each point in other directions, rest on that corrected potential. Its last rounds also let routes stop at minima beneath the surface that lie above the lowest site, and those then count among its sites.", "left_out": "The energies have no zero-point or thermal part, and no spin–orbit coupling. The cell is neutral, and the surface has no defects but those named."}, "known_errors": ["Against 87 measured barriers on flat faces, mostly of metals, r²SCAN+rVV10's median error is 26% (0.08 eV), more often too high than too low, which misses our mark of 20%. Between cases that share an adatom or a substrate and differ by over 0.1 eV, it has the right order in 169 of 186 pairs, with a mean error of 47% of the mean difference. The measurements have errors too, and those of different laboratories sometimes differ severalfold. Only 9 of them aren't on metals (Ge(001), Si(001), TiO2(110), graphene), and there the median error is 31% (0.09 eV), or 26% in PBEsol.", "Against 26 measured adsorption energies of metal atoms, nearly all on metals, r²SCAN+rVV10's median error is 26% (0.53 eV; always guessing the measured median gives 15%), and it binds too strongly in 21. That misses our mark of 10%.", "A harder search from other starts, begun on another potential, was made for 19 random cases of this sort (4 slower ones, on the less symmetric faces above all, had not ended, and may do worse). It changed 1 of 18 barriers by over 0.03 eV (+0.12 eV), and 3 more had a value in only one of the searches. Rearranged structures are only met by chance, and it met one over 0.1 eV below the usual search's lowest in 4 of those cases. In one its lowest site was 0.1 eV (3%) lower.", "Thicker or wider slabs of this sort weren't tried with an adatom."], "meanings": "An adsorption energy is from the clean slab and the free atom, and is negative where the atom binds. A barrier for hopping is the highest saddle on the lowest route that was found from the adatom's lowest site to a copy of it, less that site's energy. A structure counts as rearranged, and not as a site, if an atom of the slab has left its place, or if the adatom lies over 2 Å below where it would touch the slab from above (by covalent radii).", "doubts": ["Some of these results are doubtful; see the notes after them."], "energies_eV": {"barrier for hopping, in the easiest direction": {"r²SCAN+rVV10": 0.774, "rev-vdW-DF2": 0.686, "PBEsol": 0.573, "HSE06": 0.89}, "barrier for hopping, in any other direction": {"r²SCAN+rVV10": 1.335, "rev-vdW-DF2": 1.202, "PBEsol": 1.137, "HSE06": 1.449}, "adsorption energy": {"r²SCAN+rVV10": -2.286, "rev-vdW-DF2": -2.387, "PBEsol": -2.441, "HSE06+D3(BJ)": -2.016}}, "agreement_between_methods": ["The barrier for hopping spans 0.317 eV among these 4 methods, or 43% of their mean size.", "The adsorption energy spans 0.425 eV among these 4 methods, or 19% of their mean size.", "They agree on the sign of each energy that more than one of them gives."], "rates_per_second": {"about": "At 25, 100, 250 and 400 °C, for crossing one copy of that saddle from the site that its barrier counts from, by transition-state theory with no tunnelling or recrossing. Every method takes r²SCAN+rVV10's prefactors, which treat the adatom alone, on a held slab, as a quantum harmonic oscillator. The prefactors haven't been checked against measurements, and an error of 0.1 eV in a barrier changes a rate 49-fold at 25 °C and 5.6-fold at 400 °C.", "hopping, in the easiest direction": {"prefactor": "1.3e15, 4.9e14, 1.7e14, 9.2e13 (from vibrations of 14.2, 22.9 and 109.6 THz at the site, and 38.0 and 40.8 THz across the saddle)", "r²SCAN+rVV10": "1.1e2, 1.7e4, 5.8e6, 1.5e8", "rev-vdW-DF2": "3.3e3, 2.7e5, 4.1e7, 6.7e8", "PBEsol": "2.7e5, 9.0e6, 5.0e8, 4.7e9", "HSE06": "1.2e0, 4.7e2, 4.4e5, 2.0e7", "fastest_over_slowest": "2.3e5, 1.9e4, 1.1e3, 2.4e2"}, "hopping, in any other direction": {"prefactor": "1.4e15, 5.1e14, 1.7e14, 9.5e13 (from vibrations of 14.2, 22.9 and 109.6 THz at the site, and 33.1 and 45.2 THz across the saddle)", "r²SCAN+rVV10": "3.7e-8, 4.8e-4, 2.4e1, 9.6e3", "rev-vdW-DF2": "6.5e-6, 3.0e-2, 4.5e2, 9.5e4", "PBEsol": "8.2e-5, 2.3e-1, 1.9e3, 2.9e5", "HSE06": "4.4e-10, 1.4e-5, 1.9e0, 1.3e3", "fastest_over_slowest": "1.9e5, 1.6e4, 1.0e3, 2.2e2"}}, "routes_in_r²SCAN+rVV10": {"barrier for hopping, in the easiest direction": "The route runs along [010]. On the corrected potential the route has 2 moves, of 1.8 and 2.0 Å, and advances by (-3.8, 0.0) Å.", "barrier for hopping, in any other direction": "The route runs across [010]. On the corrected potential the route has 7 moves, of 1.4, 3.3, 0.8, 2.5, 1.3, 2.6 and 1.4 Å, and advances by (1.9, -5.1) Å. It stops at a minimum beneath the surface. "}, "sites_and_saddles_in_r²SCAN+rVV10": {"lowest site": {"nearest_neighbours_A": "1 O at 0.97", "height_over_the_clean_slab's_outermost_atom_A": 0.56, "most_displaced_atom_of_the_slab": "Ti, by 0.18 Å", "adatom's_Bader_charge_e": 0.61, "adatom's_Hirshfeld_moment_muB": 0.0, "cell's_moment_muB": 1.0, "highest_filled_and_lowest_empty_level_at_the_sampled_k_points_from_the_vacuum_eV": {"HSE06+D3(BJ)": [-4.23, -4.02]}, "atoms_around_the_adatom_A": "H 0.00 0.00 0.00; O -0.84 -0.13 -0.46; Ti -1.00 -1.80 -1.51; O 0.91 1.44 -1.90; Ti -0.96 1.17 -2.13; O 0.90 -2.21 -1.23; O 2.76 -0.12 -0.54; O -1.04 -0.74 -2.92; O -0.97 2.93 -1.28; Ti 2.80 -1.70 -1.43; Ti 2.81 1.07 -1.98; O -2.84 1.42 -1.88; O -2.85 -2.20 -1.20; Ti 0.93 3.44 -1.44; O 2.82 -0.76 -2.93"}, "saddle of the hop in the easiest direction": {"energy_over_the_lowest_site_eV": 0.774, "nearest_neighbours_A": "2 O at 1.26, 1 O at 2.30, 1 O at 2.33, 2 Ti at 2.65, 2 Ti at 2.68", "height_over_the_clean_slab's_outermost_atom_A": -0.0, "most_displaced_atom_of_the_slab": "O, by 0.64 Å", "adatom's_Bader_charge_e": 0.62, "adatom's_Hirshfeld_moment_muB": 0.0, "cell's_moment_muB": 1.0, "highest_filled_and_lowest_empty_level_at_the_sampled_k_points_from_the_vacuum_eV": {"HSE06+D3(BJ)": [-4.29, -4.08]}, "adatom's_rough_share_of_the_motion_along_the_path": 0.67, "atoms_around_the_adatom_A": "H 0.00 0.00 0.00; O -1.26 -0.02 -0.08; O 1.26 -0.02 -0.08; O 0.00 -2.18 -0.75; O 0.00 1.67 -1.63; Ti 1.88 -1.63 -0.90; Ti -1.88 -1.63 -0.90; Ti 1.84 1.22 -1.53; Ti -1.84 1.22 -1.53; O 2.03 -0.67 -2.36; O -2.04 -0.67 -2.36; O 1.86 3.00 -0.66; O -1.86 3.00 -0.66; Ti 0.00 3.56 -0.88"}, "saddle of the hop in another direction": {"energy_over_the_lowest_site_eV": 1.335, "nearest_neighbours_A": "1 O at 1.25, 1 O at 1.26, 2 O at 2.39, 2 O at 2.46, 2 Ti at 2.47, 2 Ti at 2.50", "height_over_the_clean_slab's_outermost_atom_A": -2.9, "most_displaced_atom_of_the_slab": "O, by 0.58 Å", "adatom's_Bader_charge_e": 0.61, "adatom's_Hirshfeld_moment_muB": 0.0, "cell's_moment_muB": 1.0, "highest_filled_and_lowest_empty_level_at_the_sampled_k_points_from_the_vacuum_eV": {"r²SCAN+rVV10": [-4.79, -4.68], "HSE06+D3(BJ)": [-4.55, -4.27]}, "adatom's_rough_share_of_the_motion_along_the_path": 0.6, "atoms_around_the_adatom_A": "H 0.00 0.00 0.00; O 0.00 -0.71 -1.03; O 0.00 0.68 1.06; O 2.05 1.10 -0.56; O -2.05 1.10 -0.56; O 2.08 -1.21 0.54; O -2.08 -1.21 0.54; Ti 1.93 -0.62 -1.42; Ti -1.93 -0.62 -1.42; Ti 1.93 0.58 1.48; Ti -1.93 0.58 1.48; O 0.00 2.52 -1.97; O 0.00 -2.62 2.13; O 1.84 -0.56 2.91; O -1.84 -0.56 2.91; O 1.84 0.39 -2.96; O -1.84 0.39 -2.96; Ti 1.92 -2.16 2.02; Ti -1.93 -2.16 2.02; Ti 1.91 2.18 -2.11; Ti -1.91 2.19 -2.11; O -1.80 -2.49 -2.00; O 1.80 -2.49 -2.00; Ti 0.00 3.05 2.05; Ti 0.00 -3.05 -2.13; O 1.80 2.39 2.23; O -1.80 2.39 2.23; O 0.00 3.94 0.51; O 0.00 -4.07 -0.53"}}, "clean_surface": {"band_edges_on_a_Γ_centred_2x2_mesh_from_the_vacuum_eV": {"r²SCAN+rVV10": [-7.74, -4.99], "HSE06+D3(BJ)": [-8.47, -4.58]}, "the_same_at_the_k_points_of_the_adatom's_runs,_which_can_miss_the_edges": {"r²SCAN+rVV10": [-7.77, -4.86], "HSE06+D3(BJ)": [-8.5, -4.44]}}, "free_atom": {"moment_muB": {"r²SCAN+rVV10": 1.0, "rev-vdW-DF2": 1.0, "PBEsol": 1.0, "HSE06+D3(BJ)": 1.0}}, "notes_on_the_results": {"doubts": ["For the lowest site, saddle of the hop in the easiest direction and saddle of the hop in another direction, the program warned in HSE06+D3(BJ) that the gap may close between the k-points."]}, "run_times": ["r²SCAN+rVV10 relaxation of a clean slab (144 atoms): 575 s on 16 vCPUs (Intel Xeon).", "search for sites and paths on the learned potential PET-MAD-S v1.6.0 (145 atoms): 320 s on 16 vCPUs (AMD EPYC).", "r²SCAN+rVV10 single points that steer the search in the DFT code, 20 runs (145 atoms): 125 to 879 s each on 16 vCPUs (AMD EPYC, AMD EPYC 9755, Intel Xeon, Intel Xeon 6975P-C).", "search for sites and paths on the learned potential PET-MAD-S v1.6.0, corrected to the DFT points so far, 6 runs (145 atoms): 686 to 5,989 s each on 16 vCPUs (AMD EPYC, Intel Xeon).", "r²SCAN+rVV10 points that settle a minimum, and its search for lower states, in the DFT code (145 atoms): 1,320 s on 16 vCPUs (Intel Xeon).", "r²SCAN+rVV10 points that settle a saddle, and its search for lower states, in the DFT code, 4 runs (145 atoms): 810 to 1,158 s each on 16 vCPUs (AMD EPYC, Intel Xeon).", "r²SCAN+rVV10 single point of a clean slab, with the search for lower states, in the DFT code (144 atoms): 631 s on 16 vCPUs (Intel Xeon).", "r²SCAN+rVV10 states of a free atom in the DFT code (1 atoms): 39 s on 8 vCPUs (AMD EPYC).", "r²SCAN+rVV10 single point of a clean slab, for its band edges, in the DFT code (144 atoms): 10 s on one H200.", "r²SCAN+rVV10 single points for the adatom's vibrations in the DFT code, 3 runs (145 atoms): 694 to 1,157 s each on 16 vCPUs (AMD EPYC 9755, Intel Xeon 6975P-C).", "rev-vdW-DF2 relaxation of a clean slab, 2 runs (144 atoms): 95 to 493 s each on 16 vCPUs (AMD EPYC 9755, Intel Xeon).", "rev-vdW-DF2 single point of a clean slab, with the search for lower states, in the DFT code (144 atoms): 409 s on 16 vCPUs (Intel Xeon).", "rev-vdW-DF2 states of a free atom in the DFT code (1 atoms): 23 s on 8 vCPUs (AMD EPYC).", "rev-vdW-DF2 points that settle a minimum, and its search for lower states, in the DFT code (145 atoms): 405 s on 16 vCPUs (AMD EPYC).", "rev-vdW-DF2 points that settle a saddle, and its search for lower states, in the DFT code, 3 runs (145 atoms): 562 to 809 s each on 16 vCPUs (AMD EPYC, Intel Xeon 6975P-C).", "PBEsol relaxation of a clean slab, 2 runs (144 atoms): 51 to 389 s each on 16 vCPUs (AMD EPYC 9755).", "PBEsol single point of a clean slab, with the search for lower states, in the DFT code (144 atoms): 182 s on 16 vCPUs (Intel Xeon 6975P-C).", "PBEsol states of a free atom in the DFT code (1 atoms): 8 s on 8 vCPUs (AMD EPYC).", "PBEsol points that settle a minimum, and its search for lower states, in the DFT code (145 atoms): 412 s on 16 vCPUs (AMD EPYC).", "PBEsol points that settle a saddle, and its search for lower states, in the DFT code, 3 runs (145 atoms): 700 to 1,460 s each on 16 vCPUs (Intel Xeon, Intel Xeon 6975P-C).", "HSE06+D3(BJ) single point of a clean slab, with the search for lower states, in the DFT code (144 atoms): 79 s on one H100.", "HSE06+D3(BJ) states of a free atom in the DFT code (1 atoms): 17 s on 8 vCPUs (AMD EPYC).", "HSE06+D3(BJ) single point of a clean slab, for its band edges, in the DFT code (144 atoms): 15 s on one H100.", "HSE06+D3(BJ) single points, with the search for lower states, in the DFT code (145 atoms): 236 s on one H100."]}